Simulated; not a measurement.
{"formula": "Mn2SiF8", "space_group": "C2/m", "property": "magnetic ground state among collinear orders", "method": {"name": "r²SCAN+U (U = 1.7 eV on Mn)", "program": "dft", "known_error": "On oxides and halides with a U in our tests, it told rightly whether a magnet has a net moment or is an antiferromagnet in 158 of 184, missed measured ordered moments by 0.3 μB on average, and gave an order to 10 of 11 that really have none. Its competing phases and elements may have used one too. Put on one zero, their energies agreed within 0.13 meV per atom in nine of ten, but about one magnetic run in fifty ended in another state."}, "notes": ["The moments are spins alone, and a site's is that within a sphere whose radius is about 0.4 of its atom's shortest bond.", "In our tests on five chlorides and bromides, the gap in r²SCAN with a U was up to 1.5 eV too narrow. We have tested no fluoride, whose gap may be several eV too narrow."], "caution": "Some of these results are doubtful; see the notes after them.", "values": {"magnetic_order": "antiferromagnetic", "kind_of_order_is_decided_in_this_method": true, "net_moment_μB_per_formula_unit": 0.0, "site_moments_μB": {"Mn": [4.25, -4.25]}, "list_of_orders": [{"order": "the ground state's order (spins opposed in none of the Mn–Mn pairs at 3.36 Å, all at 3.38 Å, none at 3.83 Å and all at 4.30 Å)", "energy_meV_per_magnetic_atom": -5.7}, {"order": "spins opposed in none of the Mn–Mn pairs at 3.36 Å, all at 3.38 Å, half at 3.83 Å and all at 4.30 Å", "energy_meV_per_magnetic_atom": -5.7}, {"order": "spins opposed in none of the Mn–Mn pairs at 3.36 Å, all at 3.38 Å, all at 3.83 Å and all at 4.30 Å", "energy_meV_per_magnetic_atom": -5.3}, {"order": "spins opposed in all of the Mn–Mn pairs at 3.36 Å, none at 3.38 Å, half at 3.83 Å and all at 4.30 Å", "energy_meV_per_magnetic_atom": -5.1}, {"order": "parallel spins", "energy_meV_per_magnetic_atom": 0}]}, "structure": {"cell": {"a": 8.738, "b": 6.752, "c": 4.301, "beta": 107.3}, "sites": [["Mn", "4i", 0.3448, 0, 0.6579], ["Si", "2a", 0, 0, 0], ["F", "4i", 0.1212, 0, 0.768], ["F", "4i", 0.4058, 0, 0.2051], ["F", "8j", 0.1187, 0.1771, 0.2405]], "relaxed_in": "r²SCAN+U (U = 1.7 eV on Mn)", "starting_structure": "a calculated one from the Alexandria database"}, "ground_state": {"method": "r²SCAN+U", "program": "dft", "energy_above_hull_meV_per_atom": 43}, "notes_on_the_results": {"notes": ["By their coarse meshes of k-points, the list's energies can be several meV off.", "The crystal's relaxation moved far from the starting structure.", "Spins are parallel out to 3.36 Å, and opposed in all of the Mn–Mn pairs at 3.38 Å and in none at 3.83 Å. The pairs that F bridges at over 140° are Mn–F–Mn at 4.30 Å (153°), all opposed.", "This is the lowest state found from 17 collinear starts. The list's distances and energies, per Mn, are from rougher runs with fewer k-points, on the structure relaxed from parallel spins. With the full k-points, and relaxed only where that promised a gain, this state lies 5.7 meV per Mn below parallel spins. Relaxing this order promised next to no gain, so its structure is the one to which the parallel start relaxed. The list leaves out further states, from −5.0 up."]}}